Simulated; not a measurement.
{"step": "SiHN(CH3)2* → SiN(CH3)2* + H*", "face": "Mo(111)", "about": "Part of a network of reactions for the thermal atomic layer deposition of Mo on itself. The slab was cut from the crystal at rev-vdW-DF2's lattice (a = 3.149 Å), and is 9.7 Å thick, with its lowest 50% of atoms held. In rev-vdW-DF2 its surface energy is 8% above that of the lowest face that was tried, (110). In rev-vdW-DF2's tests of this slab with Cl, CO and an adatom, a finer k-mesh than the energies' moved an energy of adsorption by up to 0.03 eV (1.5%), a wider cell (where the site was the same) by 0.010 eV (0.6%), and more held layers by 0.06 eV (3.7%), where the percentages are of those energies' mean size.", "method": "Plane-wave PAW DFT in our DFT code. rev-vdW-DF2 made the structures and vibrations, from starts that learned potentials proposed, and r²SCAN+rVV10, optB88-vdW and RPBE are single points on those structures. optB88-vdW is close kin to rev-vdW-DF2, so their agreement shows little, and RPBE has no dispersion, so it binds large fragments too weakly. A star marks what is adsorbed. Each fragment is alone in its cell on a clean face, where a film that grows is crowded and rough. Energies are electronic, with no zero-point energy unless they say so. The slab is Mo84, with its lowest 42 atoms held, in a cell of 1.20 nm² by 27.5 Å, with a dipole correction. Its k-mesh is 2×2 shifted for structures and 3×3 shifted for energies, which are extrapolated from a Gaussian smearing of 0.2 eV. Each energy had a search for lower electronic states. rev-vdW-DF2's also tested for a magnet, and the other methods have spin only where it found one. Wavenumbers are with the slab held still, so by the reduced mass the stretch of a bond to one of its atoms is too low, by up to about half where that atom is much the lighter. Reactants and products are each at their lowest found, and apart, from runs that aren't among those timed here. Atoms count as bonded within 1.22 times the sum of their covalent radii plus 0.1 Å, and hollows of different stacking aren't told apart.", "search": "The learned potential PET-MAD began 18 scans and 40 guesses with the bonds half made, and refined the lowest, which it also tried at 24 other places. Another learned potential climbed from 32 copies of the lowest tops. DFT tried 1 of the lowest paths, and a lower one may exist. Moves between sites and conformers are taken to be faster than the step. One calculator jumped between all these structures, which is the likely cause of any warning on its trajectory's energy.", "known_errors": ["Against 15 barriers of small molecules on Ru, Rh, Ir and NiAl, derived from measurements (three are those of functionals that match molecular beams, one of them RPBE), the mean absolute error was 0.41 eV (46% of the mean size) in rev-vdW-DF2, 0.50 (55%) in r²SCAN+rVV10, 0.35 (39%) in optB88-vdW and 0.16 (18%) in RPBE. On average rev-vdW-DF2 put the 7 from the gas 0.56 eV (77%) too low, the 5 splittings on the surface 0.29 eV (31%) too low and the 3 recombinations 0.28 eV (22%) too high. In rev-vdW-DF2, 29 differences between them of over 0.2 eV (0.87 on average) were 58% off, and 86% had the right sign. So rev-vdW-DF2 missed our pass mark (0.2 eV and 25%, with differences under 50% off and 85% right in sign). RPBE met it. Trends between faces are barely tested. No measured case had a halogen, a precursor or a large ligand, or was on Mo or a silicide.", "A random 162 steps were searched again on PET-MAD alone, about three times as hard and from another seed. In rev-vdW-DF2 its top was over 0.1 eV lower (about 14% of a typical barrier) in 24, and that much higher in 11. Only 10 of the lower ones were converged saddles that lead to the products, and those were at most 0.5 eV lower.", "As a test of the program alone, VASP made r²SCAN+rVV10 single points on the same structures for 1099 steps of smaller fragments without spin. Its barriers differed from our DFT code's by a mean 0.004 eV (0.6% of their mean size), and by at most 0.03."], "outcome": "The top is a saddle that was converged on DFT's forces, with a negative curvature along its mode. DFT relaxations from its two sides gave the structures before and after it. Those could stop at 0.05 eV/Å, so either may be a shelf and no true minimum.", "top_above_the_reactants_eV": {"rev-vdW-DF2": 0.17, "r²SCAN+rVV10": 0.16, "optB88-vdW": 0.19, "RPBE": 0.18, "range": "0.03 eV, 17% of their mean size (0.03 eV without RPBE)"}, "reaction_energy_eV": {"rev-vdW-DF2": -0.25, "r²SCAN+rVV10": -0.28, "optB88-vdW": -0.25, "RPBE": -0.29, "range": "0.04 eV, 15% of their mean size (0.03 eV without RPBE)", "signs": "agree"}, "rates": {"about": "By transition-state theory, at kT/h over the highest in free energy of the top and the two sides, with no tunnelling, diffusion or count of equivalent paths. Where two fragments meet, a constant is per site, and is to be multiplied by both coverages. The adsorbate's atoms vibrate harmonically on a rigid slab, with imaginary modes and those under 50 cm⁻¹ raised to that, which understates the entropy of what is loosely bound.", "°C": [200, 300, 400], "forward": {"rev-vdW-DF2_zero_point_change_to_the_top_eV": -0.04, "rev-vdW-DF2_prefactor_over_the_top_at_300_°C_per_s": "1.1e+13", "log10_rate_constant_per_s": {"rev-vdW-DF2": [11.7, 12.0, 12.2], "r²SCAN+rVV10": [11.8, 12.1, 12.2], "optB88-vdW": [11.5, 11.8, 12.0], "RPBE": [11.6, 11.9, 12.1], "range": [0.3, 0.3, 0.2], "range_without_RPBE": [0.3, 0.3, 0.2]}}, "backward": {"rev-vdW-DF2_zero_point_change_to_the_top_eV": -0.01, "rev-vdW-DF2_prefactor_over_the_top_at_300_°C_per_s": "4.6e+12", "log10_rate_constant_per_s": {"rev-vdW-DF2": [8.3, 9.0, 9.6], "r²SCAN+rVV10": [8.0, 8.9, 9.4], "optB88-vdW": [8.0, 8.8, 9.4], "RPBE": [7.7, 8.6, 9.2], "range": [0.6, 0.4, 0.4], "range_without_RPBE": [0.3, 0.2, 0.2]}}}, "in_rev-vdW-DF2": {"apart": {"SiHN(CH3)2*": "N to 1 Mo; Si to 7 Mo; H to 1 Mo", "SiN(CH3)2*": "N to 1 Mo; Si to 7 Mo", "H*": "H to 2 Mo"}, "along_the_path": {"before": {"eV_against_the_top_on_the_structures_mesh": -0.17, "parting_Si10–H11_Å": 1.68, "bonded": "N to 1 Mo; Si to 7 Mo; H to 1 Mo"}, "top": {"eV_against_the_top_on_the_structures_mesh": 0.0, "parting_Si10–H11_Å": 1.81, "bonded": "N to 1 Mo; Si to 7 Mo; H to 1 Mo"}, "after": {"eV_against_the_top_on_the_structures_mesh": -0.37, "parting_Si10–H11_Å": 3.62, "bonded": "N to 1 Mo; Si to 7 Mo; H to 2 Mo"}}, "at_the_top": {"bonds_to_the_slab_Å": {"N5–Mo(s)": [2.27], "Si10–Mo(s)": [2.53, 2.64, 2.7, 2.75, 3.0, 3.01, 3.05], "H11–Mo(s)": [1.85]}, "own_bonds_Å": {"C1–N5": 1.48, "N5–C6": 1.48, "N5–Si10": 1.89, "Si10–H11": 1.81}, "bader_charge_e": -0.67, "bader_charges_e": {"C1": 0.29, "N5": -1.35, "C6": 0.29, "Si10": 0.55}, "work_function_eV": {"clean": 4.27, "with_it": 3.82}, "d_band_centre_of_the_bonded_atoms_when_clean_eV": -0.17, "largest_move_of_a_slab_atom_Å": 0.19, "wavenumbers_cm-1": "437i 91 106 125 171 194 204 233 252 330 378 400 518 805 889 1012 1071 1101 1128 1199 1379 1403 1414 1426 1432 1443 1546 2889 2898 2958 2965 2979 2995", "structure_Å": "C1 0.00 0.00 2.93; H2 -0.77 -0.67 3.33; H3 0.72 -0.60 2.35; H4 0.53 0.48 3.77; N5 -0.64 1.02 2.06; C6 -1.66 1.73 2.86; H7 -2.47 1.04 3.14; H8 -2.09 2.56 2.27; H9 -1.21 2.15 3.78; Si10 0.37 2.10 0.90; H11 1.66 0.88 1.25; Mo(s) -1.35 0.11 0.11; Mo(s) 0.38 2.05 -1.63; Mo(s) -2.13 2.54 -0.70; Mo(s) 2.07 4.01 -0.67; Mo(s) 1.20 -0.37 -0.67; Mo(s) -0.45 4.45 0.02; Mo(s) 2.88 1.58 0.05"}}, "run_times": ["a search for a fragment's poses with the learned potential PET-MAD (95 atoms): 610 s on 16 vCPUs (AMD EPYC).", "a search for a step's saddles with the learned potential PET-MAD (95 atoms): 487 s on 16 vCPUs (Intel Xeon).", "rev-vdW-DF2 search for a saddle and its ends in our DFT code, with the learned potential PET-MAD choosing the steps (95 atoms): 1,476 s on 16 vCPUs (Intel Xeon).", "rev-vdW-DF2 relaxation of a slab in our DFT code (84 atoms): 71 s on 16 vCPUs (Intel Xeon).", "rev-vdW-DF2 single point on a slab in our DFT code, with a search for lower electronic states, 3 runs (84 to 95 atoms): 73 to 753 s each on 16 vCPUs (AMD EPYC, Intel Xeon).", "r²SCAN+rVV10 single point on a slab in our DFT code, with a search for lower electronic states, 2 runs (84 to 95 atoms): 220 to 614 s each on 16 vCPUs (AMD EPYC, Intel Xeon).", "optB88-vdW single point on a slab in our DFT code, with a search for lower electronic states, 2 runs (84 to 95 atoms): 70 to 76 s each on 16 vCPUs (AMD EPYC).", "RPBE single point on a slab in our DFT code, with a search for lower electronic states, 2 runs (84 to 95 atoms): 80 to 93 s each on 16 vCPUs (AMD EPYC).", "searches for saddles and their ends with a learned potential, and not DFT (95 atoms): 38 s on one shared H100.", "rev-vdW-DF2 force constants of an adsorbate by finite differences in our DFT code, 2 runs (95 atoms): 1,399 to 1,716 s each on 16 vCPUs (Intel Xeon)."]}